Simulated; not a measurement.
{"formula": "SnGeSe2", "space_group": "Pmc2_1", "property": "electronic permittivity and Born charges", "method": {"name": "HSE06 perturbation theory, with the ions held, on the structure from r²SCAN+rVV10", "program": "dft", "known_error": "In our tests of HSE06 on 19 crystals without moments, the electronic permittivity was typically 2% from the measured one, and at worst 35% too low."}, "notes": ["Those differ slightly, which adds to the error of any difference between the runs, and can by itself fail a check.", "The indices and the reflectance, at normal incidence, hold well below the gap and above the vibrations, and the polarisability is by Clausius and Mossotti's relation. A single permittivity is a mean over directions, and the single index and the reflectance follow from the mean electronic permittivity. The principal indices are listed lowest first, and the birefringence is their spread.", "Tensors have x along a and y in the plane of a and b, and a Born tensor is that of the atom at its site's listed position, with a row for each direction of the field. An element's sites are numbered in the structure's order.", "The structure's stability wasn't tested in HSE06.", "The values leave out spin–orbit coupling."], "caution": "Some of these results are doubtful; see the notes after them.", "values": {"electronic_permittivity": 13.7, "refractive_index": 3.7, "principal_refractive_indices": [3.605, 3.703, 3.801], "birefringence": 0.195, "reflectance_below_the_gap": 0.33, "electronic_polarisability_Å3_per_formula_unit": 19.6, "electronic_permittivity_tensor": [[14.4, 0, 0], [0, 13.0, 0], [0, 0, 13.7]], "born_charges_e": [{"site": "Sn", "mean": 3.74, "tensor": [[3.58, 0, 0], [0, 3.78, -0.73], [0, 0.07, 3.85]]}, {"site": "Ge", "mean": 2.71, "tensor": [[3.34, 0, 0], [0, 2.0, -0.8], [0, -0.03, 2.77]]}, {"site": "Se1", "mean": -3.27, "tensor": [[-3.79, 0, 0], [0, -2.55, 0.56], [0, 0.41, -3.47]]}, {"site": "Se2", "mean": -3.18, "tensor": [[-3.14, 0, 0], [0, -3.24, 1.01], [0, 0.99, -3.16]]}]}, "structure": {"cell": {"a": 3.951, "b": 4.58, "c": 11.187}, "sites": [["Sn", "2a", 0, 0.1354, 0], ["Ge", "2b", 0.5, 0.3762, 0.2366], ["Se", "2a", 0, 0.261, 0.7542], ["Se", "2b", 0.5, 0.2692, 0.4585]], "relaxed_in": "r²SCAN+rVV10", "starting_structure": "a calculated one from the Materials Project"}, "ground_state": {"method": "r²SCAN+rVV10", "program": "dft", "energy_above_hull_meV_per_atom": 21, "magnetic_order": "none"}, "notes_on_the_results": {"notes": ["The field's first k-mesh was too coarse, so HSE06's response is from a finer one.", "Light that passes straight through the layers has indices of 3.605 and 3.801, which differ by 0.195.", "Where the gap without exact exchange is narrow or closed, as it is here, HSE06's electronic permittivity can be far off.", "The remaining notes are on the crystal's structure and ground state.", "At its size, the gap in r²SCAN+rVV10 is typically 20 to 40% too narrow, by our tests, and can be under half the real one."]}, "run_times": {"this_property": ["HSE06 single point (8 atoms, 40 k-points): 25 s on 16 vCPUs (Intel Xeon).", "HSE06 DFPT permittivity and Born charges with their ground state (8 atoms, 40 k-points): 16 min on 16 vCPUs (Intel Xeon).", "r²SCAN DFPT permittivity and Born charges with their ground state (8 atoms, 40 k-points): 2.2 min on 4 vCPUs (AMD EPYC).", "r²SCAN DFPT permittivity and Born charges with their ground state (8 atoms, 120 k-points, 360-point k-mesh for the density and further k-points of its own for the field's response): 7.8 min on 4 vCPUs (Intel Xeon 6975P-C).", "HSE06 DFPT permittivity and Born charges with their ground state (8 atoms, 216 k-points, further k-points of its own for the field's response): 5.2 min on 32 vCPUs (Intel Xeon).", "Together these used 7.7 vCPU-hours."]}}